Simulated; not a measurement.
{"formula": "Pt2NiAl", "space_group": "P4/mmm", "property": "magnetocrystalline anisotropy and orbital moments", "method": {"name": "r²SCAN with spin–orbit coupling, in the projected form, by second variation, summed by tetrahedra", "program": "dft", "known_error": "On 20 ferromagnetic metals in our tests, given their measured structures and orders, it had the measured easy direction for 16 and the anisotropy constant within a factor of two for 10, but another order can reverse its sign. r²SCAN has no unique form for spins that can tilt. On 60 random magnets with small cells, in the DFT code but with smearing, older PAW data and coarser k-meshes, the spin–orbit part in its multicollinear form, which we trust less, differed from the projected form's by a median of 21%, and had the other sign for 6. In the projected form, second variation came within 10% of self-consistent runs for 56 of the 58 of those that had both."}, "notes": ["With so heavy an element, second variation can be a third off a self-consistent result.", "The anisotropy is for 0 K, and includes the dipolar energy. We haven't tested the orbital moments against measurements.", "The remaining notes are on the crystal's structure and ground state.", "r²SCAN can give a metal moments that are too large, or that the real one lacks, and can choose the wrong order."], "structure": {"cell": {"a": 3.89, "c": 3.577}, "sites": [["Pt", "2e", 0, 0.5, 0.5], ["Ni", "1a", 0, 0, 0], ["Al", "1c", 0.5, 0.5, 0]], "relaxed_in": "r²SCAN", "starting_structure": "a calculated one from the Alexandria database"}, "values": {"anisotropy_constant_MJ_per_m3": -5.48, "anisotropy_energy_meV_per_magnetic_atom": -1.9, "easy_plane_at_right_angles_to": "c", "direction_is_clear_of_the_k_point_error": true, "spin_magnetisation_T": 0.18, "orbital_moments_μB": {"spins along c": {"Pt": 0.03, "Ni": 0.015}, "spins along a": {"Pt": 0.033, "Ni": -0.01}}}, "ground_state": {"method": "r²SCAN", "program": "dft", "energy_above_hull_meV_per_atom": 0, "magnetic_order": "ferromagnetic"}, "notes_on_the_results": {"notes": ["Spin–orbit coupling is added to the collinear state by second variation. In r²SCAN the spin moments within atomic spheres are Pt 0.14, Ni 0.69 μB.", "The spins lie in the plane at right angles to c. Along c they cost 1.85 meV per magnetic atom more, so K = −5.48 MJ/m³, to within about 0.13 from the k-points and how they are summed.", "In meV per magnetic atom, the energy along a less that along c is made of −1.86 from spin–orbit coupling in second variation with smearing, +0.00 from removing the smearing and +0.00 from the dipolar fields between the atoms (without a sample's shape). Half the change in each element's spin–orbit energy is Pt −2.49, Ni +0.42, Al +0.00. That splits what two elements cause together equally between them, and would add up to the first part if second order were exact.", "Orbital moments are means over a site's atoms, projected on orthogonalised (Löwdin) atomic orbitals, in second variation, and positive where parallel to the atom's spin.", "The anisotropy field 2|K|/M would be 76.3 T, but no field, magnetic hardness or energy product is given as a value where μ₀M is under 0.2 T.", "The dipolar part is summed over the spin density of the run without spin–orbit coupling. It leaves out each atom's field on itself, taking an atom to be all the points that lie nearest to it.", "In its projected form, r²SCAN sees the spin density only along the direction that is being tested, so a tilt of the spins away from that direction has no exchange field.", "The finest k-mesh has 18,522 points. The directions' energies are summed on it by tetrahedra, which have no smearing but converge more slowly with the k-mesh. The density, the spin and orbital moments and the elements' shares have a Gaussian smearing of 0.1 eV. The PAW data and the cutoff, of 627 eV, are the defaults of the DFT code."]}, "run_times": {"this_property": ["r²SCAN single point (4 atoms, 686 k-points, spin-polarised): 13 s on 4 vCPUs (Intel Xeon).", "NumPy and SciPy, dipolar sum over the spin density: 2 s on 4 vCPUs (Intel Xeon).", "r²SCAN single point with force-theorem magnetic anisotropy, continued from the converged state, 2 runs (4 atoms, 686 k-points, spin-polarised): 92 s (5,488-point k-mesh for the non-self-consistent bands) and 3.0 min (18,522-point k-mesh for the non-self-consistent bands) on 4 vCPUs (Intel Xeon).", "Together these used 19 vCPU-minutes."]}}